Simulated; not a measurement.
{"formula": "K2ZnP2O7", "space_group": "P4_2/mnm", "property": "lattice thermal conductivity", "of": {"temperature_K": 300}, "method": {"name": "the phonons' Boltzmann equation with three-phonon, four-phonon and isotope scattering, and wave-like tunnelling between branches, on forces from r²SCAN", "program": "The DFT code, phono3py 4.13 and FourPhonon 1.3, with our own scripts for the force constants", "known_error": "In our test of r²SCAN near 300 K on 7 crystals with such strongly damped phonons, it was typically a factor of 1.4 from the measured value, and mostly too low."}, "notes": ["The conductivity is a mean over directions, for the perfect lattice as it is at 0 K, whether or not that survives to this temperature.", "The force constants were fitted to the forces in 30 randomly displaced supercells, with Born charges found by perturbation theory with r²SCAN.", "The strongest bonds set the cubic forces' share, which says little of a loosely held atom.", "The carriers' medians are weighted by the heat that each mode carries, and that of the free path needn't be the product of the other two. These medians follow whichever modes still carry the heat, so more scattering can raise them.", "Branches are counted from the lowest at each wavevector.", "The phonons' mesh has 75 wavevectors, and a listed mode's share of the heat is that of all its equivalent wavevectors together. The modes nearest Γ also stand for the longer waves that the mesh misses, so their shares, and those of the lowest frequencies, depend on the mesh. The four-phonon rates are sampled at random, so the lifetime and share of a mode that is scattered mostly that way can be far off.", "Tunnelling between branches is in the conductivity, and is left out of the shares of the heat and of the medians.", "An element's sites are numbered in the order in which the structure lists them.", "Wavevectors q are in the reciprocal axes of the conventional cell.", "The remaining notes are on the crystal's structure and ground state.", "The gap in r²SCAN is typically 20 to 30% too narrow, by our tests."], "caution": "Some of these results are doubtful; see the notes after them.", "structure": {"cell": {"a": 7.861, "c": 11.32}, "sites": [["K", "4f", 0.1493, 0.1493, 0], ["K", "4g", 0.3154, 0.6846, 0], ["Zn", "4d", 0, 0.5, 0.25], ["P", "8j", 0.3629, 0.3629, 0.217], ["O", "4e", 0, 0, 0.3337], ["O", "8j", 0.3638, 0.3638, 0.349], ["O", "16k", 0.0789, 0.6963, 0.3413]], "relaxed_in": "r²SCAN", "starting_structure": "a measured one from the Crystallography Open Database"}, "values": {"conductivity_W_per_m_K": 1.4, "conductivity_by_axis_W_per_m_K": {"a": 1.7, "b": 1.7, "c": 1.0}, "isotopically_pure_conductivity_W_per_m_K": 1.5, "conductivity_in_100_nm_grains_W_per_m_K": 1.2, "conductivity_by_axis_within_one_100_nm_grain_W_per_m_K": {"a": 1.4, "b": 1.4, "c": 0.9}, "frequency_below_which_heat_is_carried_in_100_nm_grains_cm-1": {"50%": 48, "90%": 212}, "percent_of_heat_by_the_lowest_three_branches_in_100_nm_grains": 66, "lattice_thermal_diffusivity_mm2_per_s": 0.73, "isochoric_heat_capacity_MJ_per_m3_K": 1.99, "heat_carriers": {"median_free_path_nm": 15, "median_speed_km_per_s": 2.6, "median_lifetime_ps": 5.3, "percent_of_heat_capacity_that_carries_half_the_heat": 0.4}, "frequency_below_which_heat_is_carried_cm-1": {"50%": 47, "90%": 149}, "percent_of_heat_by_frequency_cm-1": {"0 to 50": 60, "50 to 100": 23, "100 to 150": 6, "150 to 200": 2, "200 to 250": 2, "250 to 300": 0, "300 to 350": 1, "350 to 400": 0, "400 to 450": 1, "over 450": 5}, "percent_of_heat_by_branch": {"1": 16, "2": 34, "3": 23, "4": 2, "5": 3, "6": 2, "7 to 144": 20}, "modes_that_carry_the_most_heat": [{"branch": 3, "at": "q = (1/5, 0, 0)", "equivalent_wavevectors": 4, "frequency_cm-1": 47, "speed_km_per_s": 4.9, "lifetime_ps": 11, "percent_of_heat": 14.0}, {"branch": 2, "at": "q = (1/5, 0, 0)", "equivalent_wavevectors": 4, "frequency_cm-1": 30, "speed_km_per_s": 3.3, "lifetime_ps": 24, "percent_of_heat": 13.3}, {"branch": 2, "at": "q = (1/5, 0, 1/3)", "equivalent_wavevectors": 8, "frequency_cm-1": 40, "speed_km_per_s": 2.6, "lifetime_ps": 10, "percent_of_heat": 7.2}, {"branch": 2, "at": "q = (1/5, 1/5, 0)", "equivalent_wavevectors": 4, "frequency_cm-1": 36, "speed_km_per_s": 2.6, "lifetime_ps": 17, "percent_of_heat": 5.5}, {"branch": 3, "at": "q = (0, 0, 1/3)", "equivalent_wavevectors": 2, "frequency_cm-1": 48, "speed_km_per_s": 4.6, "lifetime_ps": 6.5, "percent_of_heat": 4.6}, {"branch": 1, "at": "q = (1/5, 0, 1/3)", "equivalent_wavevectors": 8, "frequency_cm-1": 39, "speed_km_per_s": 2.9, "lifetime_ps": 5.3, "percent_of_heat": 4.4}, {"branch": 3, "at": "q = (1/5, 1/5, 0)", "equivalent_wavevectors": 4, "frequency_cm-1": 66, "speed_km_per_s": 4.2, "lifetime_ps": 3.8, "percent_of_heat": 3.0}, {"branch": 1, "at": "q = (1/5, 0, 0)", "equivalent_wavevectors": 4, "frequency_cm-1": 24, "speed_km_per_s": 2.8, "lifetime_ps": 6.5, "percent_of_heat": 2.8}], "heat_capacity_weighted_anharmonic_linewidth_percent_of_frequency": 4.7, "cubic_forces_at_classical_thermal_displacements_percent_of_harmonic": 14, "four_phonon_percent_of_heat_carrying_phonons_scattering": 17, "tunnelling_percent_of_conductivity": 29}, "ground_state": {"method": "r²SCAN", "program": "dft", "energy_above_hull_meV_per_atom": 0, "magnetic_order": "none"}, "notes_on_the_results": {"notes": ["The conductivity would be 18% higher without four-phonon scattering, and unchanged in the relaxation-time approximation.", "Our own correction for the longest sound waves, which phono3py's mesh samples poorly, gives 17% of the conductivity.", "The grains' walls are taken to scatter every phonon. The conductivity in grains includes 0.41 W/(m K) of tunnelling, which was calculated again with the walls' scattering added to the modes' widths. The values by axis within one grain include tunnelling.", "Tunnelling isn't calculated again for the mean values without four-phonon scattering and with one isotope of each element, but is held at 0.41 W/(m K).", "By the fitted force constants, the lowest optical mode at Γ is 61 cm⁻¹, moving the atoms mostly perpendicular to c, with 40% of its kinetic energy on O (27% on O3), 36% on Zn and 23% on P; and the lowest mode of the waves that double the cell, at Z, is 36 cm⁻¹, moving the atoms mostly perpendicular to c, with 36% of its kinetic energy on O (20% on O3), 25% on Zn, 20% on P and 19% on K (10% on K1). Under 40 cm⁻¹ the fit can be off by tens of cm⁻¹, and can hide a weak instability. A mode can be low because its atoms are heavy, so these shares needn't show which atom is held most loosely.", "At 300 K its phonons are strongly damped. Heat then also shifts their frequencies, which is left out, and can change the value by a third or more.", "A separate calculation of its harmonic spectrum, by frozen waves, found no imaginary mode at its own wavevectors."]}, "run_times": {"this_property": ["Drawing of randomly displaced supercells: 4 s on 4 vCPUs (AMD EPYC).", "r²SCAN single point, 34 runs: from 12 s (192 atoms, 1 k-point) to 61 s (240 atoms, 4 k-points) on 16 vCPUs (AMD EPYC), summing to 17 min.", "r²SCAN DFPT permittivity and Born charges with their ground state (48 atoms, 18 k-points, further k-points of its own for the field's response): 28 s on 16 vCPUs (AMD EPYC).", "phono3py and FourPhonon, phonon Boltzmann transport with three-phonon scattering and randomly sampled four-phonon processes, after a fit of force constants to given forces (48 atoms, 75 three-phonon q-points): 4.2 min on 16 vCPUs (AMD EPYC).", "Together these used 5.7 vCPU-hours."]}}